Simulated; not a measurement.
{"material": "amorphous Al₀.₅Hf₀.₅O₁.₅N₀.₁₇ on GaP", "family": "amorphous insulators on silicon, germanium and other cubic channels", "design": {"channel": "GaP", "host": "Hf", "guest": "Al", "share": 0.5, "nitrogen": 0.1}, "what": "one periodic stack of amorphous Al₀.₅Hf₀.₅O₁.₅N₀.₁₇ and GaP(001), with two interfaces", "formula": "Al24Ga48Hf24N10O81P40", "method": "A stack is periodic, with two abrupt interfaces on GaP(001), and has no native oxide, interlayer, hydrogen or fixed charge. Both of the channel's faces end in Ga. The insulator has just enough extra anions to take the electrons of the faces' cut bonds. The insulator was melted and quenched between the faces by the learned potential PET-MAD, with every mass set to 25 u, under restraints that keep the channel whole, its back bonds free of anions, the anions apart and the film unpolarised. Then r²SCAN relaxed it for up to about eight steps at one k-point, with the channel's inner planes held, and lined up the two sides by the potentials at their atoms. The insulator's edges are medians over 6 cells of the glass alone, which PET-MAD quenched and r²SCAN relaxed. They are from PBE0 with 1/ε∞ of exact exchange, in one snapshot of PET-MAD's zero-point and 300 K vibrations. The channel's edges are HSE06's at r²SCAN's lattice, with the valence edge raised as spin–orbit coupling raises r²SCAN's. The code is our DFT code, but for the channel's lattice and spin–orbit shift and the glass's ε∞, which are VASP's.", "check_against_measurements": {"summary": "This method failed its check, against internal photoemission from one group on 12 channels and photoemission from seven groups on silicon. Between channels, a change in the insulator's conduction edge over the channel's valence edge was 0.68 eV off (root mean square), where 0.5 was allowed and predicting no change gives 0.70. A change of insulator was 0.69 eV off for electrons, against 0.64, and 0.87 for holes, against 0.92. Without silica, both were about twice as far off as predicting no change. Against internal photoemission, the conduction edges of insulators other than silica lay 0.5 eV too low on silicon, on average, and 0.5 eV too high on germanium. Barriers for holes were 0.7 eV too high on average, and Al₂O₃'s and HfO₂'s on silicon 0.9 to 2.3 eV too high. Nine of the alloy channels weren't compared, SiGe among them. The channel's gap, which the barrier for electrons subtracts, is unchecked, as are the density, the permittivity and the bonds.", "properties": {}}, "caveats": ["The potential feels no long-range field, and it sets where the ions near the interface end up, and so the interface's dipole. Melting eight pairs again in r²SCAN moved their mean barriers by up to 0.7 eV, and the standard errors leave that out.", "A stack has a gap if r²SCAN gives it over 0.3 eV at its one k-point. The others are averaged in, and the mean is unsound if they are the majority.", "By our own rule, a cell is partly crystallised if its cations' strongest Bragg peak is over half a perfect crystal's. Glassy ones have 0.15 to 0.4 of it, and some lie between.", "The hybrid's gaps of these glasses can miss those of real films by about 2 eV either way. Silica's is 9.9 eV against a measured 8.9 (Afanas'ev and Stesmans, 2000)."], "against_photoemission": "This very pair wasn't compared. In the check's Al₂O₃ on GaP, the insulator's conduction edge over the channel's valence edge is 0.21 eV below one group's measured value, and the barrier for holes is 1.27 eV above what follows from that group's gap of the insulator. Nitrogen moves the valence edge, and this design may miss by another amount.", "this_stack": {"electron_barrier_ev": 1.663, "hole_barrier_ev": 1.848, "r2scan_gap_at_one_k_point_ev": 1.923}, "mean_of_all_stacks": {"electron_barrier_ev": 1.646, "hole_barrier_ev": 1.864, "percent_with_a_gap": 100.0}, "partly_crystallised": false, "strongest_bragg_peak_of_the_cations": 0.263, "mean_atom_of_the_channel_faces": {"bonds_to_insulator_anions": 2.062, "bonds_to_insulator_cations": 0.062, "bonds_along_the_face": 0.0, "share_with_under_four_bonds": 0.0}, "largest_force_left_ev_angstrom": 0.085, "quench_ps": 13.8, "structure_from_learned_potential": {"lattice_angstrom": [[10.9, 0.0, 0.0], [0.0, 10.9, 0.0], [0.0, 0.0, 31.237]], "sites_fractional": [["Ga", 0.0137, 0.0504, 0.4361], ["Ga", 0.2664, 0.2246, 0.4365], ["Ga", 0.9852, 0.4643, 0.4492], ["Ga", 0.2783, 0.7734, 0.429], ["Ga", 0.5091, 0.0072, 0.4358], ["Ga", 0.7562, 0.2759, 0.4436], ["Ga", 0.5125, 0.5258, 0.4356], ["Ga", 0.7439, 0.7287, 0.4445], ["P", 0.1335, 0.3695, 0.3959], ["P", 0.3879, 0.1207, 0.3891], ["P", 0.1175, 0.882, 0.3967], ["P", 0.3811, 0.6313, 0.3881], ["P", 0.6251, 0.3817, 0.3944], ["P", 0.8638, 0.1343, 0.3924], ["P", 0.6371, 0.8727, 0.3967], ["P", 0.8821, 0.6171, 0.3991], ["Ga", 0.0035, 0.2551, 0.35], ["Ga", 0.2494, 0.9992, 0.349], ["Ga", 0.9968, 0.7453, 0.3518], ["Ga", 0.246, 0.4956, 0.3494], ["Ga", 0.5051, 0.2549, 0.3483], ["Ga", 0.7516, 0.9982, 0.3497], ["Ga", 0.5098, 0.7601, 0.3482], ["Ga", 0.756, 0.505, 0.3504], ["P", 0.125, 0.125, 0.3053], ["P", 0.375, 0.375, 0.3053], ["P", 0.125, 0.625, 0.3053], ["P", 0.375, 0.875, 0.3053], ["P", 0.625, 0.125, 0.3053], ["P", 0.875, 0.375, 0.3053], ["P", 0.625, 0.625, 0.3053], ["P", 0.875, 0.875, 0.3053], ["Ga", 0.0, 0.0, 0.2617], ["Ga", 0.25, 0.25, 0.2617], ["Ga", 0.0, 0.5, 0.2617], ["Ga", 0.25, 0.75, 0.2617], ["Ga", 0.5, 0.0, 0.2617], ["Ga", 0.75, 0.25, 0.2617], ["Ga", 0.5, 0.5, 0.2617], ["Ga", 0.75, 0.75, 0.2617], ["P", 0.125, 0.375, 0.2181], ["P", 0.375, 0.125, 0.2181], ["P", 0.125, 0.875, 0.2181], ["P", 0.375, 0.625, 0.2181], ["P", 0.625, 0.375, 0.2181], ["P", 0.875, 0.125, 0.2181], ["P", 0.625, 0.875, 0.2181], ["P", 0.875, 0.625, 0.2181], ["Ga", 0.0, 0.25, 0.1745], ["Ga", 0.25, 0.0, 0.1745], ["Ga", 0.0, 0.75, 0.1745], ["Ga", 0.25, 0.5, 0.1745], ["Ga", 0.5, 0.25, 0.1745], ["Ga", 0.75, 0.0, 0.1745], ["Ga", 0.5, 0.75, 0.1745], ["Ga", 0.75, 0.5, 0.1745], ["P", 0.125, 0.125, 0.1309], ["P", 0.375, 0.375, 0.1309], ["P", 0.125, 0.625, 0.1309], ["P", 0.375, 0.875, 0.1309], ["P", 0.625, 0.125, 0.1309], ["P", 0.875, 0.375, 0.1309], ["P", 0.625, 0.625, 0.1309], ["P", 0.875, 0.875, 0.1309], ["Ga", 0.9947, 0.0002, 0.0867], ["Ga", 0.2448, 0.2544, 0.0874], ["Ga", 0.9997, 0.4981, 0.0845], ["Ga", 0.2465, 0.7516, 0.0886], ["Ga", 0.497, 1.0, 0.0878], ["Ga", 0.7488, 0.2599, 0.0856], ["Ga", 0.5016, 0.5031, 0.0886], ["Ga", 0.751, 0.7531, 0.0838], ["P", 0.1184, 0.3667, 0.0387], ["P", 0.3729, 0.1314, 0.0461], ["P", 0.1232, 0.8687, 0.0418], ["P", 0.3726, 0.6273, 0.0467], ["P", 0.6311, 0.4026, 0.0421], ["P", 0.8719, 0.1263, 0.0446], ["P", 0.6112, 0.8745, 0.0403], ["P", 0.8995, 0.6394, 0.0366], ["Ga", 0.0086, 0.2178, 0.9942], ["Ga", 0.2394, 0.0111, 0.0056], ["Ga", 0.0704, 0.7184, 0.9875], ["Ga", 0.2689, 0.484, 0.0044], ["Ga", 0.5111, 0.2541, 0.008], ["Ga", 0.7154, 0.0306, 0.0034], ["Ga", 0.453, 0.7771, 0.9994], ["Ga", 0.7623, 0.5443, 0.9919], ["O", 0.1854, 0.0166, 0.7296], ["N", 0.6476, 0.1206, 0.6436], ["O", 0.1775, 0.0304, 0.6335], ["O", 0.8087, 0.8243, 0.4873], ["Al", 0.8582, 0.2849, 0.7705], ["O", 0.3932, 0.8943, 0.4579], ["Hf", 0.8801, 0.9377, 0.5269], ["O", 0.8035, 0.4197, 0.9588], ["O", 0.3497, 0.9057, 0.9734], ["O", 0.9698, 0.5351, 0.768], ["O", 0.6881, 0.0412, 0.8491], ["O", 0.6563, 0.3408, 0.4918], ["Al", 0.5297, 0.3135, 0.763], ["Al", 0.5129, 0.2623, 0.5108], ["O", 0.367, 0.3283, 0.8498], ["Hf", 0.8485, 0.8256, 0.9235], ["O", 0.3187, 0.474, 0.6486], ["Al", 0.0471, 0.4507, 0.8105], ["O", 0.3729, 0.3637, 0.9778], ["N", 0.5113, 0.4722, 0.7824], ["O", 0.0255, 0.7648, 0.9309], ["N", 0.6267, 0.1576, 0.9777], ["O", 0.4565, 0.6755, 0.9498], ["O", 0.873, 0.3268, 0.7169], ["Al", 0.5946, 0.9142, 0.8556], ["O", 0.4856, 0.8799, 0.5402], ["O", 0.3822, 0.2951, 0.4751], ["Al", 0.3084, 0.6492, 0.9237], ["N", 0.747, 0.5229, 0.5614], ["O", 0.9163, 0.3059, 0.4615], ["Al", 0.7005, 0.4968, 0.6143], ["Hf", 0.7222, 0.2853, 0.6698], ["O", 0.0202, 0.0178, 0.8002], ["O", 0.4871, 0.8548, 0.6309], ["Hf", 0.2441, 0.1559, 0.5865], ["Al", 0.1125, 0.9183, 0.7679], ["N", 0.2863, 0.7756, 0.8845], ["O", 0.7279, 0.8148, 0.8737], ["O", 0.2211, 0.2608, 0.5361], ["O", 0.0524, 0.1901, 0.8692], ["O", 0.4526, 0.6604, 0.5626], ["O", 0.5597, 0.2179, 0.8118], ["O", 0.0166, 0.822, 0.7384], ["O", 0.2717, 0.9885, 0.5579], ["O", 0.2016, 0.6149, 0.9672], ["Al", 0.9091, 0.5037, 0.5495], ["Hf", 0.1498, 0.6025, 0.6173], ["O", 0.9544, 0.344, 0.5553], ["O", 0.9799, 0.4402, 0.861], ["Hf", 0.8868, 0.7101, 0.7739], ["N", 0.9386, 0.2176, 0.9398], ["O", 0.8048, 0.941, 0.9645], ["O", 0.7245, 0.0043, 0.5597], ["O", 0.2623, 0.5142, 0.5719], ["Al", 0.5287, 0.2119, 0.6156], ["O", 0.8086, 0.462, 0.6541], ["Al", 0.9902, 0.2508, 0.5989], ["O", 0.784, 0.8635, 0.7792], ["O", 0.0835, 0.5037, 0.6678], ["O", 0.8779, 0.1999, 0.6334], ["O", 0.0495, 0.1277, 0.566], ["Hf", 0.5467, 0.6717, 0.7764], ["Hf", 0.1047, 0.8935, 0.597], ["O", 0.0699, 0.8846, 0.5275], ["O", 0.3332, 0.5083, 0.8981], ["Hf", 0.9331, 0.5013, 0.7011], ["Hf", 0.4466, 0.4923, 0.6015], ["Al", 0.5733, 0.0199, 0.5385], ["Al", 0.9466, 0.3062, 0.8872], ["Al", 0.3571, 0.8165, 0.8276], ["O", 0.8746, 0.5255, 0.4926], ["O", 0.7262, 0.6155, 0.7884], ["O", 0.0557, 0.7701, 0.6441], ["Al", 0.0696, 0.1661, 0.8152], ["O", 0.3992, 0.2159, 0.7567], ["N", 0.1597, 0.1068, 0.4673], ["O", 0.4543, 0.3873, 0.5471], ["O", 0.9456, 0.961, 0.8877], ["O", 0.551, 0.7375, 0.7187], ["Al", 0.9416, 0.8238, 0.6842], ["O", 0.1732, 0.9923, 0.897], ["O", 0.3901, 0.5475, 0.4802], ["O", 0.3643, 0.2301, 0.6298], ["N", 0.5887, 0.3685, 0.6255], ["O", 0.1853, 0.2253, 0.6978], ["O", 0.5303, 0.8198, 0.816], ["Al", 0.6583, 0.4867, 0.8174], ["Al", 0.7108, 0.2019, 0.831], ["Al", 0.0436, 0.0891, 0.9162], ["O", 0.8708, 0.6764, 0.706], ["O", 0.4051, 0.9797, 0.844], ["O", 0.0189, 0.5875, 0.5776], ["Hf", 0.7988, 0.0257, 0.6281], ["O", 0.8225, 0.14, 0.7944], ["O", 0.2631, 0.7519, 0.4902], ["Hf", 0.8502, 0.9647, 0.8235], ["O", 0.9671, 0.7821, 0.8292], ["O", 0.777, 0.8586, 0.6606], ["O", 0.2493, 0.7669, 0.5969], ["O", 0.113, 0.4167, 0.4893], ["Hf", 0.3677, 0.5095, 0.8293], ["O", 0.3677, 0.6759, 0.7983], ["O", 0.2221, 0.1532, 0.7996], ["O", 0.5901, 0.6107, 0.6316], ["O", 0.7901, 0.2535, 0.877], ["O", 0.9267, 0.0783, 0.4902], ["O", 0.5034, 0.1559, 0.5608], ["N", 0.6183, 0.6264, 0.4729], ["Hf", 0.6129, 0.769, 0.6622], ["Hf", 0.2242, 0.9407, 0.4997], ["Hf", 0.3571, 0.9609, 0.9103], ["O", 0.739, 0.6718, 0.9469], ["Hf", 0.7344, 0.2668, 0.9392], ["O", 0.525, 0.8739, 0.9051], ["Al", 0.2463, 0.3305, 0.6574], ["O", 0.2049, 0.8624, 0.8099], ["O", 0.1343, 0.2868, 0.6199], ["O", 0.6326, 0.2869, 0.7228], ["Al", 0.7096, 0.5035, 0.5062], ["Hf", 0.4553, 0.7148, 0.5021], ["O", 0.3848, 0.1478, 0.9013], ["N", 0.5698, 0.5703, 0.859], ["O", 0.7499, 0.3588, 0.8046], ["O", 0.0133, 0.2968, 0.789], ["Al", 0.1072, 0.0704, 0.6823], ["Al", 0.2563, 0.1625, 0.7439], ["Hf", 0.4072, 0.3366, 0.9142], ["Hf", 0.1082, 0.8382, 0.869], ["Hf", 0.5969, 0.6897, 0.9051], ["Al", 0.4074, 0.8075, 0.5866], ["O", 0.5794, 0.3461, 0.9159], ["O", 0.559, 0.0928, 0.4861], ["O", 0.2012, 0.4827, 0.8099], ["O", 0.9635, 0.9959, 0.6757], ["Hf", 0.2851, 0.4299, 0.5156], ["O", 0.9218, 0.9157, 0.5903], ["Hf", 0.3909, 0.1616, 0.8285], ["Hf", 0.0425, 0.2354, 0.5082], ["O", 0.125, 0.0949, 0.9712]]}, "structure_after_r2scan": {"lattice_angstrom": [[10.9, 0.0, 0.0], [0.0, 10.9, 0.0], [0.0, 0.0, 31.237]], "sites_fractional": [["Ga", 0.014, 0.0434, 0.436], ["Ga", 0.2646, 0.2187, 0.4368], ["Ga", 0.9848, 0.46, 0.4495], ["Ga", 0.2787, 0.7708, 0.4294], ["Ga", 0.5059, 0.0038, 0.4352], ["Ga", 0.7558, 0.2703, 0.4433], ["Ga", 0.5107, 0.521, 0.4351], ["Ga", 0.7416, 0.7225, 0.4444], ["P", 0.1333, 0.367, 0.3965], ["P", 0.387, 0.1193, 0.3882], ["P", 0.1167, 0.8773, 0.3963], ["P", 0.3804, 0.6292, 0.3881], ["P", 0.6248, 0.3785, 0.3944], ["P", 0.864, 0.1308, 0.3927], ["P", 0.6354, 0.8692, 0.3968], ["P", 0.8814, 0.6133, 0.399], ["Ga", 0.002, 0.2537, 0.3503], ["Ga", 0.2482, 0.9975, 0.349], ["Ga", 0.9949, 0.7436, 0.3516], ["Ga", 0.245, 0.4944, 0.3497], ["Ga", 0.5042, 0.2541, 0.3481], ["Ga", 0.7504, 0.9967, 0.3498], ["Ga", 0.508, 0.7583, 0.3483], ["Ga", 0.7543, 0.5034, 0.3505], ["P", 0.125, 0.125, 0.3053], ["P", 0.375, 0.375, 0.3053], ["P", 0.125, 0.625, 0.3053], ["P", 0.375, 0.875, 0.3053], ["P", 0.625, 0.125, 0.3053], ["P", 0.875, 0.375, 0.3053], ["P", 0.625, 0.625, 0.3053], ["P", 0.875, 0.875, 0.3053], ["Ga", 0.0, 0.0, 0.2617], ["Ga", 0.25, 0.25, 0.2617], ["Ga", 0.0, 0.5, 0.2617], ["Ga", 0.25, 0.75, 0.2617], ["Ga", 0.5, 0.0, 0.2617], ["Ga", 0.75, 0.25, 0.2617], ["Ga", 0.5, 0.5, 0.2617], ["Ga", 0.75, 0.75, 0.2617], ["P", 0.125, 0.375, 0.2181], ["P", 0.375, 0.125, 0.2181], ["P", 0.125, 0.875, 0.2181], ["P", 0.375, 0.625, 0.2181], ["P", 0.625, 0.375, 0.2181], ["P", 0.875, 0.125, 0.2181], ["P", 0.625, 0.875, 0.2181], ["P", 0.875, 0.625, 0.2181], ["Ga", 0.0, 0.25, 0.1745], ["Ga", 0.25, 0.0, 0.1745], ["Ga", 0.0, 0.75, 0.1745], ["Ga", 0.25, 0.5, 0.1745], ["Ga", 0.5, 0.25, 0.1745], ["Ga", 0.75, 0.0, 0.1745], ["Ga", 0.5, 0.75, 0.1745], ["Ga", 0.75, 0.5, 0.1745], ["P", 0.125, 0.125, 0.1309], ["P", 0.375, 0.375, 0.1309], ["P", 0.125, 0.625, 0.1309], ["P", 0.375, 0.875, 0.1309], ["P", 0.625, 0.125, 0.1309], ["P", 0.875, 0.375, 0.1309], ["P", 0.625, 0.625, 0.1309], ["P", 0.875, 0.875, 0.1309], ["Ga", 0.9958, 0.9982, 0.0865], ["Ga", 0.2453, 0.2529, 0.0872], ["Ga", 0.9999, 0.497, 0.0842], ["Ga", 0.2468, 0.7503, 0.0883], ["Ga", 0.4972, 0.9986, 0.0874], ["Ga", 0.749, 0.2588, 0.0855], ["Ga", 0.5012, 0.5033, 0.0885], ["Ga", 0.7513, 0.7521, 0.0834], ["P", 0.1164, 0.3621, 0.0385], ["P", 0.3722, 0.1285, 0.0456], ["P", 0.1215, 0.8648, 0.0415], ["P", 0.3713, 0.6242, 0.0463], ["P", 0.6296, 0.4003, 0.0421], ["P", 0.8705, 0.1229, 0.0447], ["P", 0.6086, 0.8702, 0.0399], ["P", 0.897, 0.6359, 0.0361], ["Ga", 0.0059, 0.2113, 0.9934], ["Ga", 0.2375, 0.0072, 0.0052], ["Ga", 0.0671, 0.7117, 0.9872], ["Ga", 0.268, 0.4785, 0.0043], ["Ga", 0.5102, 0.251, 0.0071], ["Ga", 0.715, 0.0254, 0.0034], ["Ga", 0.4498, 0.7722, 0.9979], ["Ga", 0.7586, 0.537, 0.992], ["O", 0.1778, 0.005, 0.7295], ["N", 0.6431, 0.109, 0.6429], ["O", 0.1694, 0.0193, 0.6329], ["O", 0.807, 0.819, 0.4864], ["Al", 0.8513, 0.2722, 0.7697], ["O", 0.384, 0.8976, 0.4563], ["Hf", 0.8794, 0.9304, 0.5262], ["O", 0.7985, 0.4131, 0.9583], ["O", 0.3472, 0.9013, 0.9732], ["O", 0.9633, 0.5217, 0.7674], ["O", 0.6812, 0.0302, 0.8485], ["O", 0.6554, 0.3341, 0.4914], ["Al", 0.524, 0.3009, 0.7625], ["Al", 0.5126, 0.2543, 0.5106], ["O", 0.363, 0.3179, 0.8493], ["Hf", 0.843, 0.8165, 0.9239], ["O", 0.3143, 0.4628, 0.6488], ["Al", 0.0416, 0.4365, 0.8091], ["O", 0.3719, 0.3588, 0.9775], ["N", 0.5044, 0.4601, 0.7822], ["O", 0.02, 0.7551, 0.9307], ["N", 0.6263, 0.1526, 0.9777], ["O", 0.4515, 0.6671, 0.9491], ["O", 0.8681, 0.3137, 0.7162], ["Al", 0.5854, 0.9055, 0.8554], ["O", 0.4835, 0.8706, 0.5395], ["O", 0.3819, 0.2864, 0.4751], ["Al", 0.3038, 0.6395, 0.923], ["N", 0.7446, 0.5168, 0.5613], ["O", 0.9158, 0.3014, 0.461], ["Al", 0.6972, 0.485, 0.6138], ["Hf", 0.7173, 0.2725, 0.6692], ["O", 0.0134, 0.0037, 0.8005], ["O", 0.489, 0.842, 0.6305], ["Hf", 0.2368, 0.1463, 0.5862], ["Al", 0.1053, 0.9054, 0.7677], ["N", 0.2801, 0.7653, 0.8838], ["O", 0.7221, 0.8068, 0.8739], ["O", 0.2189, 0.2516, 0.5356], ["O", 0.0479, 0.1782, 0.8687], ["O", 0.4516, 0.6503, 0.5628], ["O", 0.5543, 0.2058, 0.8111], ["O", 0.0099, 0.8088, 0.7383], ["O", 0.2691, 0.9797, 0.5578], ["O", 0.1992, 0.6088, 0.9675], ["Al", 0.907, 0.4971, 0.5496], ["Hf", 0.1485, 0.5905, 0.6179], ["O", 0.9496, 0.337, 0.5554], ["O", 0.9782, 0.429, 0.8602], ["Hf", 0.88, 0.697, 0.7735], ["N", 0.934, 0.2097, 0.9393], ["O", 0.8065, 0.9315, 0.9659], ["O", 0.7228, 0.9953, 0.559], ["O", 0.2611, 0.5045, 0.5719], ["Al", 0.524, 0.2002, 0.6149], ["O", 0.8054, 0.4489, 0.6531], ["Al", 0.9843, 0.2423, 0.5988], ["O", 0.7762, 0.8498, 0.7785], ["O", 0.078, 0.4914, 0.6677], ["O", 0.8743, 0.1863, 0.633], ["O", 0.0447, 0.1218, 0.5651], ["Hf", 0.5408, 0.6617, 0.7764], ["Hf", 0.1022, 0.8801, 0.5964], ["O", 0.0688, 0.8764, 0.5265], ["O", 0.3265, 0.4983, 0.8975], ["Hf", 0.9274, 0.4883, 0.7005], ["Hf", 0.444, 0.4803, 0.602], ["Al", 0.572, 0.0113, 0.5377], ["Al", 0.9428, 0.2952, 0.8861], ["Al", 0.3505, 0.805, 0.8273], ["O", 0.8731, 0.5195, 0.4925], ["O", 0.7195, 0.6025, 0.7871], ["O", 0.0523, 0.7586, 0.6439], ["Al", 0.0627, 0.1522, 0.8148], ["O", 0.3928, 0.2029, 0.7567], ["N", 0.1575, 0.1024, 0.4672], ["O", 0.453, 0.3778, 0.547], ["O", 0.9385, 0.951, 0.8875], ["O", 0.5455, 0.7267, 0.7187], ["Al", 0.9367, 0.8112, 0.6837], ["O", 0.1662, 0.9808, 0.8972], ["O", 0.3893, 0.5379, 0.4801], ["O", 0.3592, 0.2206, 0.6285], ["N", 0.5858, 0.3563, 0.6243], ["O", 0.1813, 0.2129, 0.6973], ["O", 0.5232, 0.8096, 0.816], ["Al", 0.651, 0.4749, 0.8165], ["Al", 0.7053, 0.19, 0.8302], ["Al", 0.0377, 0.0788, 0.9158], ["O", 0.8641, 0.6637, 0.7055], ["O", 0.3987, 0.9702, 0.8435], ["O", 0.0185, 0.5792, 0.5775], ["Hf", 0.7943, 0.0128, 0.6274], ["O", 0.8156, 0.1271, 0.7932], ["O", 0.2661, 0.7451, 0.4903], ["Hf", 0.8414, 0.9508, 0.823], ["O", 0.9595, 0.7703, 0.8287], ["O", 0.7737, 0.8452, 0.6595], ["O", 0.2493, 0.756, 0.5977], ["O", 0.1114, 0.4114, 0.4898], ["Hf", 0.3599, 0.498, 0.8283], ["O", 0.3616, 0.6647, 0.7979], ["O", 0.2152, 0.1414, 0.7992], ["O", 0.5862, 0.5969, 0.6321], ["O", 0.7872, 0.2408, 0.8759], ["O", 0.9243, 0.0717, 0.4895], ["O", 0.5033, 0.1468, 0.56], ["N", 0.6171, 0.6192, 0.4726], ["Hf", 0.6111, 0.7546, 0.6625], ["Hf", 0.2231, 0.9349, 0.4994], ["Hf", 0.3504, 0.9529, 0.9097], ["O", 0.7333, 0.6638, 0.9471], ["Hf", 0.7313, 0.2605, 0.9379], ["O", 0.5171, 0.8643, 0.9048], ["Al", 0.241, 0.3198, 0.6573], ["O", 0.1992, 0.8508, 0.8093], ["O", 0.129, 0.2775, 0.6197], ["O", 0.6254, 0.2756, 0.7217], ["Al", 0.7081, 0.4964, 0.506], ["Hf", 0.4547, 0.7035, 0.5028], ["O", 0.3776, 0.1387, 0.9013], ["N", 0.5658, 0.5629, 0.8579], ["O", 0.7431, 0.3466, 0.8037], ["O", 0.0064, 0.2827, 0.7885], ["Al", 0.1007, 0.0579, 0.682], ["Al", 0.2497, 0.15, 0.7436], ["Hf", 0.4013, 0.3262, 0.9136], ["Hf", 0.1011, 0.8281, 0.8685], ["Hf", 0.5929, 0.6803, 0.9042], ["Al", 0.4063, 0.7972, 0.5865], ["O", 0.5734, 0.3341, 0.9144], ["O", 0.5586, 0.0859, 0.4856], ["O", 0.1958, 0.4674, 0.8075], ["O", 0.9577, 0.9827, 0.6761], ["Hf", 0.284, 0.4204, 0.5158], ["O", 0.9206, 0.9069, 0.5896], ["Hf", 0.3849, 0.152, 0.8275], ["Hf", 0.0393, 0.2301, 0.5079], ["O", 0.1218, 0.089, 0.9706]]}, "definitions": "The barrier for holes is the channel's valence edge less the insulator's, and that for electrons is the insulator's conduction edge less the channel's. By our own rule, the glass's valence edge passes over one filled level for every 20 anions, which in oxides usually puts it 0.2 to 0.7 eV under the highest, and with nitrogen can put it further. Its conduction edge passes over up to as many empty levels that are spread over fewer than ten atoms.", "run_times": ["r²SCAN and HSE06 on the channel's crystal in our DFT code (8 atoms): 15 s on 16 vCPUs (AMD EPYC).", "melt, quench and vibrations of the glass with PET-MAD, 6 runs (112 atoms): 1,191 to 1,265 s each on 4 vCPUs (Intel Xeon).", "r²SCAN relaxation of the glass in our DFT code, 6 runs (112 atoms): 150 to 450 s each on 16 vCPUs (AMD EPYC).", "levels of the glass in our DFT code, once with HSE06 and twice with dielectric-dependent PBE0, 6 runs (112 atoms): 351 to 1,227 s each on 16 vCPUs (AMD EPYC, Intel Xeon).", "melt and quench of the insulator on the channel with PET-MAD, 10 runs (227 atoms): 668 to 1,456 s each on 16 vCPUs (AMD EPYC, Intel Xeon).", "r²SCAN relaxation of the stack in our DFT code, 10 runs (227 atoms): 194 to 784 s each on 16 vCPUs (AMD EPYC, Intel Xeon)."]}